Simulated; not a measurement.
{"formula": "Na6CdCl8", "space_group": "Fm-3m", "property": "point defect", "of": {"defect": "Cl vacancy", "site": ["Cl", "24e", 0.2361, 0, 0]}, "method": {"name": "r²SCAN supercell at one k-point, searched from several starting structures in PBEsol, corrected for its size, and set against HSE06's band edges", "program": "VASP 6.6.1, with our DFT code for the band edges and the permittivity, and pydefect 0.10.1 for the correction", "known_error": "Seven anion vacancies' levels were 0.6 eV from measured ones on average; formation energies were 0.5 eV off for Schottky and Frenkel pairs, nearly all in halides, and a like calculation of neutral oxygen vacancies was 0.8 eV off."}, "notes": ["The remaining notes are on the crystal's structure and ground state.", "The gap of a halide in r²SCAN is typically 25 to 35% too narrow, by our tests."], "caution": "Some of these results are doubtful; see the notes after them.", "structure": {"cell": {"a": 11.217}, "sites": [["Na", "24d", 0, 0.25, 0.25], ["Cd", "4a", 0, 0, 0], ["Cl", "8c", 0.25, 0.25, 0.25], ["Cl", "24e", 0.2361, 0, 0]], "relaxed_in": "r²SCAN", "starting_structure": "a calculated one from the Materials Project"}, "values": {"host_band_gap_eV": 5.6, "stable_charges": [1, -1], "further_charges_may_be_stable": true, "transition_levels": [{"charges": "+1/-1", "above_valence_band_eV": 4.06, "below_conduction_band_eV": 1.53}], "formation_energy_with_fermi_level_at_valence_band_top_eV": {"+1": -2.12, "0": 1.96, "-1": 6.01}, "formation_energy_with_fermi_level_in_mid_gap_eV": 0.68, "growth_for_these_energies": {"favours_the_defect": "most", "chemical_potentials_from_elements_at_0_K_eV": {"Cl": -2.12}, "in_equilibrium_with": ["elemental Cd", "solid NaCl from the Materials Project"]}, "opposite_growth": {"chemical_potentials_from_elements_at_0_K_eV": {"Cl": -1.2}, "in_equilibrium_with": ["Cl₂ gas at 1000 K and 1 bar"], "adds_to_formation_energy_eV": 0.91}, "capture_of_a_carrier": {"charge_before": -1, "captures": "hole", "zero_phonon_line_eV": 4.05, "relaxation_energy_eV": 1.71, "mean_phonon_energy_meV": 17, "huang_rhys_factor": 99.3, "classical_barrier_to_nonradiative_capture_eV": 0.8, "emission_peak_if_radiative_eV": 2.34, "emission_width_at_300_K_eV": 0.71}}, "ground_state": {"method": "r²SCAN", "program": "our DFT code", "energy_above_hull_meV_per_atom": 0, "magnetic_order": "none"}, "notes_on_the_results": {"notes": ["Charges from +1 to −1 were calculated, in a supercell of 60 atoms whose images lie 11.2 Å apart. There, at one mean-value k-point, away from Γ, VASP relaxed nine defect structures with PBEsol, and then, with r²SCAN, the best at each charge that the defect held. A relaxation stops, often at its first step in the second functional, once it is predicted to gain under 4 meV more in the first or 8 meV in the second, and that gain is counted. One that runs out of steps may have up to 50 meV left. The size correction (after Kumagai and Oba) uses a static permittivity of 5.4. Of two sites it is on the one that is lowest at a charge of +1, by 0.27 eV in PBEsol. Its other charges were started only there, and on another site its levels may differ.", "Aligned by the mean electrostatic potential, HSE06's valence-band top lies 0.55 eV below r²SCAN's, and its conduction-band bottom 0.19 eV above r²SCAN's, whose gap is 4.86 eV with the supercell's settings. Unless it is said below, a deep level stays put while those edges move, so its depth changes by that edge's shift.", "The level (+1/−1) takes more than one electron at once, but there the charge 0 lies 0.02 eV higher, so near that a negative U isn't shown.", "At a charge of +1, its nearest Cd (at first 2.65 Å away) moves about 0.4 Å outwards, and its 4 nearest Na (at first 2.81 Å away) move about 0.15 Å outwards. At a charge of −1, one Cd atom nearby moves 1.3 Å towards the site, and then has 4 Cl at 3.14 Å and 4 Na at 3.22 Å.", "At a charge of −1 the defect can capture a hole from the valence-band top, which frees 4.05 eV. The atoms then move, by 10.2 amu^½ Å in mass-weighted distance, and give 1.71 eV to phonons, so the emission peaks at 2.34 eV. Of that relaxation, 0.37 eV is the correction for the cell's size, mostly for the ions' polarisation beyond it. The motion and its forces are only those within the cell. By the forces that set off that motion, the phonons' mean energy is 17 meV, and so the Huang–Rhys factor is 99. That makes the band 0.40 eV wide at half its height in the cold, and 0.71 eV at 300 K. The two states' parabolas cross 0.80 eV up, which is the classical barrier to capture without light. Any error in HSE06's gap passes into these energies. This capture is at the level (0/−1), 4.05 eV above the valence-band top and 1.55 eV below the conduction-band bottom. That isn't among the levels above, since the state at a charge of 0 misses being stable by 0.02 eV where it comes nearest. In that state, with one unpaired electron and 52% of the atoms' spin on one Cd, its nearest Cd (at first 2.65 Å away) moves about 0.35 Å inwards, and its 4 nearest Na (at first 2.81 Å away) move about 0.1 Å outwards. Stiff modes rule the phonons' mean energy, so the Huang–Rhys factor is a lower bound. The hole is taken from its band's edge, though by this method it first traps itself in this crystal, by 0.76 eV, which would lower the zero-phonon line by as much. In our tests in GaN, this method's emission peaks were 0.15 to 0.9 eV too low.", "Cl₂ is taken as no richer than at 1000 K and 1 bar, and all else is at 0 K. With the Fermi level less than 2.12 eV above the valence-band top its energy is below zero, so it would form until it had pushed the Fermi level back.", "Only the nearest neighbours are listed, so longer bonds may be left out. HSE06 often makes so wide a gap too narrow, by a few tenths of an eV or, in the widest, by over 2 eV, so levels may lie further from one edge or both than is given, and one just inside the true gap may be missed. The edges' error also passes into the formation energies of charged states, and of those with a shallow or localised carrier."]}, "run_times": {"this_property": ["Our DFT code, r²SCAN single point (15 atoms, 3×3×3 k-mesh): 8 s on 4 vCPUs (AMD EPYC).", "Our DFT code, HSE06 single point (15 atoms, 16 k-points): 18 s on 16 vCPUs (AMD EPYC).", "Our DFT code, r²SCAN single point with band energies (15 atoms, 4×4×4 k-mesh, bands at 4 k-points): 8 s on 4 vCPUs (AMD EPYC).", "Our DFT code, r²SCAN DFPT Γ-point phonons, permittivity and Born charges with their ground state (15 atoms, 3×3×3 k-mesh, further k-points of its own for the field's response): 25 s on 16 vCPUs (AMD EPYC).", "pydefect, finite-size charge corrections, 9 runs: 2 to 3 s each on 4 vCPUs, summing to 23 s.", "Its runs, timed or not, include those on the perfect crystal, and any on an element, but not those behind its hull of competing phases."]}}